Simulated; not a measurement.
{"formula": "La5ScMg4", "space_group": "P4/mmm", "property": "relaxed structure and formation energy", "method": {"name": "r²SCAN", "program": "dft", "known_error": "On alloys and other crystals with few anions or none in our tests, it missed measured formation enthalpies by 0.05 eV per atom and volumes by 1.5% on average. Its competing phases and elements may have used any of our builds. Put on one zero, their energies agreed within 0.13 meV per atom in nine of ten, but about one magnetic run in fifty ended in another state."}, "notes": ["A learned potential took the relaxation's first steps, and DFT finished it. No distortion of lower symmetry was looked for, except any that an order of spins or orbitals brings, so the crystal may be unstable against one.", "The hull is built from a list of measured and predicted phases of these elements, in the same method. Most of those were relaxed by a learned potential and then loosely by DFT, which in a few left the potential's cell as it was.", "In our tests the cohesive energies of 22 transition metals missed by 0.4 eV per atom on average, and a compound carries its elements' errors in proportion.", "The states at the Fermi level are averaged over about 0.1 eV.", "A label such as La1 counts that element's sites, in the structure's order.", "The formation energy is relative to double hcp La, hcp Sc (ferromagnetic in r²SCAN, unlike the real metal; the moments lower that metal by about 40 meV per Sc atom) and hcp Mg.", "Our list of phases has no other structure of this formula, so none was compared."], "caution": "Some of these results are doubtful; see the notes after them.", "structure": {"cell": {"a": 3.951, "c": 20.218}, "sites": [["La", "1a", 0, 0, 0], ["La", "2g", 0, 0, 0.1997], ["La", "2g", 0, 0, 0.3981], ["Sc", "1d", 0.5, 0.5, 0.5], ["Mg", "2h", 0.5, 0.5, 0.0993], ["Mg", "2h", 0.5, 0.5, 0.3004]], "relaxed_in": "r²SCAN", "before_relaxation": {"source": "a calculated one from the Alexandria database", "space_group": "P4/mmm", "cell": {"a": 3.94, "c": 20.079}, "sites": [["La", "1a", 0, 0, 0], ["La", "2g", 0, 0, 0.1984], ["La", "2g", 0, 0, 0.3977], ["Sc", "1d", 0.5, 0.5, 0.5], ["Mg", "2h", 0.5, 0.5, 0.0989], ["Mg", "2h", 0.5, 0.5, 0.2992]]}}, "values": {"formation_energy_eV_per_atom": -0.077, "energy_above_hull_meV_per_atom": 26, "cohesive_energy_eV_per_atom": 3.13, "band_gap_eV": 0.0, "states_at_fermi_level_per_eV_per_atom": 0.99, "unenhanced_sommerfeld_coefficient_mJ_per_K2_per_mol_of_atoms": 2.33, "density_g_per_cm3": 4.4, "volume_Å3_per_atom": 31.57, "magnetic_order": "ferrimagnetic", "kind_of_order_is_decided_in_this_method": false, "net_moment_μB_per_formula_unit": 0.14, "dimensions_of_bonding": 3, "is_polar": false, "nearest_neighbours_Å": {"La–Mg": 3.42, "La–Sc": 3.47}, "neighbours": {"La1": "8 Mg at 3.44 Å and 6 La (4 at 3.95 and 2 at 4.04 Å)", "La2": "8 Mg (4 at 3.45 and 4 at 3.46 Å) and 6 La (4 at 3.95, 1 at 4.01 and 1 at 4.04 Å)", "La3": "4 Mg at 3.42 Å, 4 Sc at 3.47 Å and 6 La (4 at 3.95, 1 at 4.01 and 1 at 4.12 Å)", "Sc": "8 La at 3.47 Å and 4 Sc at 3.95 Å", "Mg1": "8 La (4 at 3.44 and 4 at 3.45 Å)", "Mg2": "8 La (4 at 3.42 and 4 at 3.46 Å)"}, "shortest_distances_of_other_pairs_Å": {"Mg–Mg": 3.95}, "lowest_mixture_of_other_formulas": [{"formula": "LaMg", "space_group": "Pm-3m", "share_of_atoms": 0.733, "formation_energy_eV_per_atom": -0.125, "structure_is_from": "the Materials Project"}, {"formula": "La4Mg", "space_group": "I4/mmm", "share_of_atoms": 0.167, "formation_energy_eV_per_atom": -0.065, "structure_is_from": "the Materials Project"}, {"formula": "Sc", "share_of_atoms": 0.1}], "energy_above_that_mixture_meV_per_atom": 26}, "notes_on_the_results": {"notes": ["The magnetic order is undecided, since the lowest states are too close to rank with confidence. DFT often gives a metal weak moments that the real one lacks, so this one's may not be real."]}, "run_times": {"relaxation_and_ground_state": ["The learned potential PET-MAD, first guess at the structure, which DFT may not use (10 atoms): 11 s on 4 vCPUs (Intel Xeon).", "r²SCAN single point, 8 runs (10 atoms): from 10 s (98 k-points, light settings) to 66 s (98 k-points, spin-polarised, light settings) on 4 vCPUs (AMD EPYC), summing to 4.0 min.", "r²SCAN single point, 4 runs (spin-polarised): from 23 s (10 atoms, 324 k-points) to 68 s (20 atoms, 81 k-points, light settings) on 16 vCPUs (AMD EPYC), summing to 3.4 min.", "r²SCAN relaxation (10 atoms, 128 k-points, spin-polarised, 4 steps): 23 s on 16 vCPUs (AMD EPYC).", "r²SCAN single point with band energies (10 atoms, 324 k-points, bands at 96 k-points, spin-polarised): 31 s on 16 vCPUs (AMD EPYC).", "Together these used 85 vCPU-minutes."]}}